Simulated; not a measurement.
{"series": "Guests put into the same voids of amorphous TaC, in which only the guest changes", "guest": "Y", "host": "amorphous TaC", "what": "One extra Y atom, put in turn into each cell's roomiest void and the roomiest that lies 4.5 Å or more from that, and the lowest way that was found out of the place in which it comes to rest. That can be the site of a host atom, which it has pushed away. These are single hops, often uphill or with neighbours moving too, and not a path across the film.", "method": "Plane-wave PAW DFT in our DFT code, in neutral cells at the host's own lattice, with a Gaussian smearing of 0.1 eV and no vibrational terms. r²SCAN relaxed the atoms to about 0.025 eV/Å, and ran climbing-image elastic bands to 0.06, at the one k-point (¼, ¼, ¼) and without the program's default test that a top has only one unstable direction. Its energies are single points with a search for lower electronic states, on a shifted 2×2×2 mesh, with a smooth cutoff centred on 510 eV, and are extrapolated to no smearing. PBEsol and RPBE have the same structures, scaled to the host's volume in that functional, with no relaxation or search of their own, so a very low barrier can come out negative. They start from r²SCAN's state, or for a foreign guest from V to Ni afresh, with a moment on it.", "search": "The learned potential PET-MAD-S 1.6 let the guest fall, up to six times, to any lower state that it found within 2 Å or behind a barrier under 0.3 eV. It then pulled it in up to 16 directions until it rested in a well 2 Å or more away, and relaxed up to six of those paths. r²SCAN ran up to four of the lowest. From r²SCAN's start, another learned potential then made bands to up to 32 points around the guest, and r²SCAN ran up to three of the lowest. Where r²SCAN met a lower start, both searches proposed again from there, for up to six rounds in all. r²SCAN's lowest band from the last start that moves the guest 1.8 Å or more is given, with any that ends in a well preferred.", "definitions": "The solution energy is the cell's with the guest, less the host's and that of an atom of the guest's element. Where the host relaxed to a lower state once the guest was taken out, that state is the reference (host_settled_by_eV). The barrier is the path's top over its start, and the top over the element is the sum of those two. Any settling of the glass along the path counts in its top and end. Where the guest's resting place includes the chief moves of a still lower state, which the same cell reached once a guest was taken out in another run, that one is the reference (host_settled_in_another_run_by_eV). An element's reference is its crystal, relaxed in each functional: hexagonal close-packed Y (μB an atom: 0.7 in r²SCAN, though the real metal is no magnet). A rate is (kT/h) exp(−barrier/kT), with that prefactor assumed, for a guest that is already at the start. It ignores the hop back, and so is no rate of diffusion. Neighbours lie within 0.45 Å of the sum of the two covalent radii. Charges and volumes are Bader's, and are null where the program warned of unstable basins at or beside the guest, and for Be, whose charges proved erratic. Moments are Hirshfeld's, and in a host that is otherwise no magnet a small one on the cell alone may be an artefact. atoms_near lists those within 3.6 Å of the guest, by their x, y and z from it in Å. band is at the one k-point, and gives each image's distance of the guest from its start in Å, and its energy in eV. Of the other bands, an unfinished one was usually stopped as too high, so its top is no saddle, and one to no well ends under 0.05 eV below its top. band's_warnings are the program's own codes. estimated_change_at_a_relaxed_volume_eV comes from the pressures and the bulk modulus, and isn't included in any value.", "lab_check": "This missed its check. It rests on three loose measurements of Cu's activation energy, with a mark of 25% on average. The last probably includes the energy of solution, and our mean top over the element is 58% under it. We found no value that we could use for amorphous Ta–N, Ta–Si–N, Ti–Si–N, W–N or a carbide. In 32 scored cases in metallic glasses the same barrier was on average 53% off, and too low in all. So these single hops' barriers and rates shouldn't be taken for those of long-range diffusion. No solution energy was checked.", "known_errors": "Sites differ, so in nitrides and carbides a case's mean solution energy has a standard error of about 0.24 eV (34% of its typical size), and its mean barrier one of 0.23 eV (18%). In other hosts those are 0.16 eV (26%) and 0.18 eV (16%). A missed path leaves a barrier too high, and a missed site leaves a solution energy too high and usually its barrier too low. A settling of the glass that no run exposed counts as binding, and leaves a solution energy too low. The later rounds of the search lowered the first round's top by over 0.1 eV in 161 of 791 voids. In 5% of hops the motion across the top is chiefly the host's, so the barrier of the guest's own step may differ. In 15 cases, a search twice as hard from another seed moved 90 solution energies by a mean of 0.24 eV (31% of their mean size): 22 down and 14 up by over 0.1 eV, and at worst by 2.0. It moved 88 barriers by a mean of 0.29 eV (22% of their mean size): 22 down and 24 up by over 0.1 eV, and at worst by 2.5. It moved those 15 cases' mean barriers by a mean of 0.16 eV (12% of their mean size). Going from the one k-point to the mesh moved 1309 barriers of voids and vacancies by a mean of 0.05 eV (5% of their mean size), and a 3×3×3 mesh then moved 16 voids' barriers by a mean of 0.02 eV (1% of their mean size). VASP's r²SCAN, on the same structures, differed from 23 barriers by a mean of 0.005 eV (0.5% of their mean size). The test of a top's order left 13 voids' barriers unchanged, 12 of them in metallic glasses. Three more, in trial cells of nitrides, gave no comparison, as the repeat found a lower start. No larger cell was tried.", "the_host": {"cells": "3 periodic cells with no surface, chosen from four or five for a low energy and no strong Bragg peak, though so small a cell can be partly ordered or demixed. Learned potentials quenched them from the melt (NEP89, under 1 GPa, at about 800 K/ps; PET-MAD-S 1.6 at about 400 K/ps). The learned PET-MAD-S 1.6 annealed each briefly and kept whichever of 440 or more local disturbances, swaps of unlike atoms among them, lowered it, and r²SCAN relaxed it to about zero stress. Such a glass can still settle further, and a deposited film can be more porous, less pure or crystalline.", "atoms_in_a_cell": {"C": 56, "Ta": 56}, "in_r²SCAN_without_spin": {"density_g_cm3": 13.17, "one_cell's_rough_bulk_modulus_GPa": 240, "states_at_the_Fermi_level_per_eV_and_atom": 0.29, "mean_Bader_charges_e": {"C": -1.66, "Ta": 1.66}}}, "over_the_voids": {"solution_energy_eV": {"count": 6, "mean": {"PBEsol": -1.55, "RPBE": -0.95}, "r²SCAN's_range": [-2.89, 0.7], "r²SCAN's_standard_error": 0.6, "methods'_agreement_beyond_0.05_eV": {"on_each_member's_sign": {"agree": 5, "disagree": 1}, "on_each_pair's_order": {"agree": 14, "disagree": 1}}}, "barrier_eV": {"count": 6, "mean": {"r²SCAN": 2.61, "PBEsol": 2.67, "RPBE": 2.42}, "r²SCAN's_range": [0.94, 4.04], "r²SCAN's_standard_error": 0.59, "methods'_agreement_beyond_0.05_eV": {"on_each_member's_sign": {"agree": 6, "disagree": 0}, "on_each_pair's_order": {"agree": 13, "disagree": 1, "too_close_to_tell": 1}}}, "top_over_the_element_eV": {"count": 6, "mean": {"PBEsol": 1.12}, "r²SCAN's_range": [0.24], "r²SCAN's_standard_error": 0.31, "methods'_agreement_beyond_0.05_eV": {"on_each_member's_sign": {"agree": 5, "disagree": 1}, "on_each_pair's_order": {"agree": 12, "disagree": 2, "too_close_to_tell": 1}}}}, "voids": [{"cell": 1, "solution_energy_eV": {"PBEsol": -2.52, "RPBE": -1.96}, "barrier_eV": {"r²SCAN": 3.66, "PBEsol": 3.51, "RPBE": 3.39}, "top_over_the_element_eV": {"PBEsol": 0.99, "RPBE": 1.42}, "end_over_start_eV": {"r²SCAN": 0.64, "PBEsol": 0.48, "RPBE": 0.51}, "log10_of_the_hop's_rate_per_s": {"100 °C": {"r²SCAN": -36.6, "PBEsol": -34.5, "RPBE": -32.8, "spread": 3.8}, "400 °C": {"r²SCAN": -14.3, "PBEsol": -13.1, "RPBE": -12.2, "spread": 2.1}}, "host_settled_in_another_run_by_eV": {"r²SCAN": 0.82}, "in_r²SCAN": {"start's_distance_from_the_void_Å": 1.6, "at_the_start": {"neighbours": {"C": {"count": 5, "shortest_Å": 2.37, "mean_Å": 2.6}, "Ta": {"count": 12, "shortest_Å": 3.03, "mean_Å": 3.43}}, "charge_e": 1.7, "volume_Å³": 14.5, "moment_μB": 0.0, "atoms_near": "C 0.05 -1.64 -1.71; C -0.61 0.33 2.28; C 2.36 0.63 -0.83; C -0.50 -2.48 1.20; C -2.74 -0.79 0.38; Ta -2.56 1.04 1.25; Ta -0.59 -0.05 -3.09; Ta 0.90 -1.40 2.67; Ta 2.17 -1.15 -2.06; Ta 1.09 -3.03 -0.02; Ta 3.26 -0.57 0.71; Ta 1.23 1.57 2.74; Ta 1.63 1.80 -2.47"}, "host_atoms_displaced_over_1_Å_at_the_start": {"C": 2, "Ta": 1}, "rise_in_the_cell's_pressure_on_insertion_GPa": 1.88, "estimated_change_at_a_relaxed_volume_eV": {"solution_energy": -0.13, "barrier": -0.14}, "at_the_top": {"neighbours": {"C": {"count": 5, "shortest_Å": 2.37, "mean_Å": 2.52}, "Ta": {"count": 9, "shortest_Å": 2.88, "mean_Å": 3.27}}, "charge_e": 1.56, "volume_Å³": 14.4, "moment_μB": 0.0, "atoms_near": "C 0.31 -1.95 1.31; C 2.06 0.77 1.00; C -1.90 -1.15 -1.12; C -0.34 1.73 -1.99; C -0.21 2.58 0.67; Ta -0.77 -0.19 -2.77; Ta 1.73 2.27 -0.47; Ta 0.58 1.51 2.45; Ta -1.59 -2.46 0.63; Ta -2.31 1.93 -0.92; Ta 2.05 -1.02 2.15; C 2.48 0.75 -1.84; Ta 3.45 -0.31 -0.34"}, "moving_most_across_the_top": "C, 5.1 Å from the guest", "at_the_end": {"neighbours": {"C": {"count": 4, "shortest_Å": 2.32, "mean_Å": 2.49}, "Ta": {"count": 9, "shortest_Å": 3.12, "mean_Å": 3.37}}, "charge_e": 1.67, "volume_Å³": 15.6, "moment_μB": 0.0}, "jump_Å": 3.05, "neighbours_left_behind": 12, "other_atoms_that_moved_over_1_Å": ["Ta 2.7", "C 2.1", "C 1.8", "C 1.3"], "band": [[0.0, 0.0], [0.2, 0.49], [0.3, 0.62], [0.6, 0.84], [1.9, 2.58], [2.8, 3.25], [3.0, 3.88], [3.0, 3.38], [3.1, 3.44], [2.9, 1.44], [3.0, 0.73]], "moved_with_spin": false, "rise_in_the_cell's_pressure_from_start_to_top_GPa": 1.1}}, {"cell": 1, "doubts": ["Some of these results are doubtful; see the notes after them."], "solution_energy_eV": {"PBEsol": -2.36, "RPBE": -1.62}, "barrier_eV": {"r²SCAN": 4.03, "PBEsol": 4.23, "RPBE": 3.74}, "top_over_the_element_eV": {"RPBE": 2.12}, "end_over_start_eV": {"r²SCAN": 3.68, "PBEsol": 3.97, "RPBE": 3.38}, "log10_of_the_hop's_rate_per_s": {"100 °C": {"r²SCAN": -41.5, "PBEsol": -44.2, "RPBE": -37.6, "spread": 6.6}, "400 °C": {"r²SCAN": -17.0, "PBEsol": -18.5, "RPBE": -14.9, "spread": 3.6}}, "host_settled_by_eV": {"r²SCAN": 1.39}, "in_r²SCAN": {"start's_distance_from_the_void_Å": 0.8, "at_the_start": {"neighbours": {"C": {"count": 6, "shortest_Å": 2.3, "mean_Å": 2.61}, "Ta": {"count": 12, "shortest_Å": 2.91, "mean_Å": 3.36}}, "charge_e": 1.71, "volume_Å³": 13.5, "moment_μB": 0.0}, "host_atoms_displaced_over_1_Å_at_the_start": {"C": 8, "Ta": 2}, "rise_in_the_cell's_pressure_on_insertion_GPa": 1.48, "estimated_change_at_a_relaxed_volume_eV": {"solution_energy": -0.06, "barrier": -0.29}, "at_the_top": {"neighbours": {"C": {"count": 5, "shortest_Å": 2.21, "mean_Å": 2.42}, "Ta": {"count": 11, "shortest_Å": 2.95, "mean_Å": 3.44}}, "charge_e": 1.75, "volume_Å³": 13.6, "moment_μB": 0.0, "atoms_near": "C 0.34 -1.84 1.19; C -1.14 1.37 -1.51; C 0.73 -1.15 -2.01; C 0.05 2.06 1.44; C -1.72 0.00 -1.93; Ta 0.91 2.78 -0.41; Ta 1.59 -2.49 -0.48; Ta -1.74 2.52 0.45; Ta -1.29 -1.42 2.58; C -2.97 0.86 0.89; Ta 1.83 -0.98 2.56; C 2.86 1.32 -1.17; Ta -0.05 0.47 -3.33"}, "moving_most_across_the_top": "the guest", "at_the_end": {"neighbours": {"C": {"count": 5, "shortest_Å": 2.4, "mean_Å": 2.48}, "Ta": {"count": 12, "shortest_Å": 2.92, "mean_Å": 3.36}}, "charge_e": 1.7, "volume_Å³": 13.1, "moment_μB": 0.0}, "jump_Å": 3.49, "neighbours_left_behind": 13, "other_atoms_that_moved_over_1_Å": ["Ta 3.0", "C 1.4", "C 1.1"], "band": [[0.0, 0.0], [0.0, 0.09], [1.0, 0.64], [1.5, 0.78], [1.6, 0.86], [1.6, 0.94], [1.9, 2.62], [2.2, 3.27], [2.8, 3.91], [3.2, 3.76], [3.5, 3.45]], "moved_with_spin": false, "rise_in_the_cell's_pressure_from_start_to_top_GPa": 2.6}, "notes_on_the_results": {"doubts": ["The host settled by 1.4 eV around this guest, so its cell is no longer quite the one that other guests met."]}}, {"cell": 2, "solution_energy_eV": {"r²SCAN": 0.7, "PBEsol": -0.08, "RPBE": 0.68}, "barrier_eV": {"r²SCAN": 1.42, "PBEsol": 1.59, "RPBE": 1.31}, "top_over_the_element_eV": {"r²SCAN": 2.12, "PBEsol": 1.51, "RPBE": 1.99}, "end_over_start_eV": {"r²SCAN": 0.27, "PBEsol": 0.56, "RPBE": 0.34}, "log10_of_the_hop's_rate_per_s": {"100 °C": {"r²SCAN": -6.3, "PBEsol": -8.5, "RPBE": -4.8, "spread": 3.7}, "400 °C": {"r²SCAN": 2.5, "PBEsol": 1.3, "RPBE": 3.3, "spread": 2.0}}, "in_r²SCAN": {"start's_distance_from_the_void_Å": 0.2, "at_the_start": {"neighbours": {"C": {"count": 6, "shortest_Å": 2.29, "mean_Å": 2.48}, "Ta": {"count": 12, "shortest_Å": 2.8, "mean_Å": 3.15}}, "charge_e": 1.48, "volume_Å³": 11.9, "moment_μB": 0.0}, "host_atoms_displaced_over_1_Å_at_the_start": {}, "rise_in_the_cell's_pressure_on_insertion_GPa": 2.04, "estimated_change_at_a_relaxed_volume_eV": {"solution_energy": -0.07, "barrier": -0.14}, "at_the_top": {"neighbours": {"C": {"count": 6, "shortest_Å": 2.29, "mean_Å": 2.47}, "Ta": {"count": 12, "shortest_Å": 2.8, "mean_Å": 3.17}}, "charge_e": 1.51, "volume_Å³": 12.2, "moment_μB": 0.0}, "moving_most_across_the_top": "Ta, 3.4 Å from the guest", "at_the_end": {"neighbours": {"C": {"count": 8, "shortest_Å": 2.27, "mean_Å": 2.61}, "Ta": {"count": 11, "shortest_Å": 2.62, "mean_Å": 3.27}}, "charge_e": 1.67, "volume_Å³": 12.5, "moment_μB": 0.0}, "jump_Å": 3.41, "neighbours_left_behind": 11, "other_atoms_that_moved_over_1_Å": ["Ta 2.2"], "band": [[0.0, 0.0], [0.0, 0.15], [0.0, 0.66], [0.1, 1.4], [0.3, 1.21], [0.7, 1.06], [1.2, 0.96], [1.8, 1.11], [2.5, 1.0], [3.1, 0.39], [3.4, 0.08]], "other_bands'_tops_eV": ["5.57 (unfinished)", "8.12 (unfinished)"], "moved_with_spin": false, "rise_in_the_cell's_pressure_from_start_to_top_GPa": 1.48}}, {"cell": 2, "solution_energy_eV": {"r²SCAN": -0.7, "PBEsol": -1.23, "RPBE": -0.68}, "barrier_eV": {"r²SCAN": 0.94, "PBEsol": 0.88, "RPBE": 0.95}, "top_over_the_element_eV": {"r²SCAN": 0.24, "PBEsol": -0.35, "RPBE": 0.27}, "end_over_start_eV": {"r²SCAN": 0.58, "PBEsol": 0.49, "RPBE": 0.59}, "log10_of_the_hop's_rate_per_s": {"100 °C": {"r²SCAN": 0.2, "PBEsol": 1.0, "RPBE": 0.0, "spread": 1.0}, "400 °C": {"r²SCAN": 6.1, "PBEsol": 6.6, "RPBE": 6.0, "spread": 0.6}}, "in_r²SCAN": {"start's_distance_from_the_void_Å": 2.6, "at_the_start": {"neighbours": {"C": {"count": 6, "shortest_Å": 2.29, "mean_Å": 2.5}, "Ta": {"count": 9, "shortest_Å": 2.87, "mean_Å": 3.14}}, "charge_e": 1.65, "volume_Å³": 13.0, "moment_μB": 0.0, "atoms_near": "C -0.84 1.35 -1.64; C -2.15 0.16 1.18; C 0.38 -1.63 -1.85; C 0.72 2.23 0.98; C 0.45 -1.86 1.77; C 2.56 -0.46 0.22; Ta 1.54 -2.41 -0.28; Ta 1.86 -0.41 2.26; Ta -1.10 -0.40 -2.76; Ta -0.73 1.79 2.45; Ta -2.84 1.17 -0.56; Ta 2.43 1.99 -0.19; Ta -0.71 3.13 -0.52; Ta -1.56 -1.22 2.59; Ta 1.03 1.65 -2.96"}, "host_atoms_displaced_over_1_Å_at_the_start": {"C": 2, "Ta": 1}, "rise_in_the_cell's_pressure_on_insertion_GPa": 3.49, "estimated_change_at_a_relaxed_volume_eV": {"solution_energy": -0.21, "barrier": 0.07}, "at_the_top": {"neighbours": {"C": {"count": 5, "shortest_Å": 2.33, "mean_Å": 2.57}, "Ta": {"count": 10, "shortest_Å": 2.81, "mean_Å": 3.29}}, "charge_e": 1.6, "volume_Å³": 14.2, "moment_μB": 0.0}, "moving_most_across_the_top": "the guest", "at_the_end": {"neighbours": {"C": {"count": 6, "shortest_Å": 2.39, "mean_Å": 2.64}, "Ta": {"count": 12, "shortest_Å": 2.82, "mean_Å": 3.3}}, "charge_e": 1.62, "volume_Å³": 13.6, "moment_μB": 0.0}, "jump_Å": 2.21, "neighbours_left_behind": 7, "other_atoms_that_moved_over_1_Å": [], "band": [[0.0, 0.0], [0.1, 0.07], [0.5, 0.46], [1.1, 0.91], [1.5, 0.79], [1.9, 0.62], [2.2, 0.57]], "other_bands'_tops_eV": ["0.92", "0.92"], "moved_with_spin": false, "rise_in_the_cell's_pressure_from_start_to_top_GPa": -0.68}}, {"cell": 3, "doubts": ["Some of these results are doubtful; see the notes after them."], "solution_energy_eV": {"r²SCAN": -2.89, "PBEsol": -3.25, "RPBE": -2.62}, "barrier_eV": {"r²SCAN": 4.04, "PBEsol": 4.41, "RPBE": 3.77}, "top_over_the_element_eV": {"r²SCAN": 1.15, "PBEsol": 1.16, "RPBE": 1.15}, "end_over_start_eV": {"r²SCAN": 3.83, "PBEsol": 3.99, "RPBE": 3.51}, "log10_of_the_hop's_rate_per_s": {"100 °C": {"r²SCAN": -41.7, "PBEsol": -46.7, "RPBE": -38.0, "spread": 8.7}, "400 °C": {"r²SCAN": -17.1, "PBEsol": -19.9, "RPBE": -15.0, "spread": 4.9}}, "in_r²SCAN": {"start's_distance_from_the_void_Å": 0.5, "at_the_start": {"neighbours": {"C": {"count": 8, "shortest_Å": 2.48, "mean_Å": 2.71}, "Ta": {"count": 13, "shortest_Å": 3.09, "mean_Å": 3.37}}, "charge_e": 1.74, "volume_Å³": 13.4, "moment_μB": 0.0}, "host_atoms_displaced_over_1_Å_at_the_start": {"C": 4}, "rise_in_the_cell's_pressure_on_insertion_GPa": 1.63, "estimated_change_at_a_relaxed_volume_eV": {"solution_energy": -0.06, "barrier": -0.48}, "at_the_top": {"neighbours": {"C": {"count": 6, "shortest_Å": 2.44, "mean_Å": 2.64}, "Ta": {"count": 12, "shortest_Å": 3.11, "mean_Å": 3.36}}, "charge_e": 1.75, "volume_Å³": 14.3, "moment_μB": 0.0}, "moving_most_across_the_top": "C, 3.6 Å from the guest", "at_the_end": {"neighbours": {"C": {"count": 6, "shortest_Å": 2.41, "mean_Å": 2.65}, "Ta": {"count": 12, "shortest_Å": 3.01, "mean_Å": 3.33}}, "charge_e": 1.7, "volume_Å³": 14.2, "moment_μB": 0.0}, "jump_Å": 2.76, "neighbours_left_behind": 13, "other_atoms_that_moved_over_1_Å": ["Ta 2.8", "C 1.4", "C 1.4", "C 1.3", "C 1.0"], "band": [[0.0, 0.0], [0.2, 1.13], [0.2, 1.29], [0.4, 2.38], [0.3, 1.66], [0.3, 1.02], [0.5, 1.72], [2.4, 2.29], [2.6, 2.66], [2.7, 3.78], [2.8, 3.55]], "other_bands'_tops_eV": ["4.37 (unfinished)", "5.28 (unfinished)"], "moved_with_spin": false, "rise_in_the_cell's_pressure_from_start_to_top_GPa": 3.71}, "notes_on_the_results": {"doubts": ["The motion across the top is chiefly that of other atoms, so the barrier of the hopping atom's own step may differ."]}}, {"cell": 3, "solution_energy_eV": {"r²SCAN": 0.46, "PBEsol": 0.16, "RPBE": 0.49}, "barrier_eV": {"r²SCAN": 1.58, "PBEsol": 1.41, "RPBE": 1.39}, "top_over_the_element_eV": {"r²SCAN": 2.04, "PBEsol": 1.57, "RPBE": 1.88}, "end_over_start_eV": {"r²SCAN": 0.84, "PBEsol": 0.62, "RPBE": 0.7}, "log10_of_the_hop's_rate_per_s": {"100 °C": {"r²SCAN": -8.5, "PBEsol": -6.2, "RPBE": -5.9, "spread": 2.6}, "400 °C": {"r²SCAN": 1.3, "PBEsol": 2.6, "RPBE": 2.7, "spread": 1.4}}, "in_r²SCAN": {"start's_distance_from_the_void_Å": 0.6, "at_the_start": {"neighbours": {"C": {"count": 7, "shortest_Å": 2.33, "mean_Å": 2.48}, "Ta": {"count": 9, "shortest_Å": 2.81, "mean_Å": 3.2}}, "charge_e": 1.56, "volume_Å³": 12.4, "moment_μB": 0.0, "atoms_near": "C -1.28 -1.10 -1.61; C 1.93 -1.12 -0.69; C -0.89 -2.10 -0.65; C 1.57 0.94 1.58; C 1.78 -0.18 -1.74; C -0.79 2.22 -1.04; Ta 0.64 2.62 0.80; C -1.28 1.96 1.62; Ta -2.66 0.98 -0.69; Ta 0.88 1.57 -2.41; Ta 0.96 -2.85 0.28; Ta -0.21 0.59 3.00; Ta -1.89 -1.76 1.71; Ta 3.02 0.94 -0.25; C 2.02 2.83 -0.80"}, "host_atoms_displaced_over_1_Å_at_the_start": {"C": 3}, "rise_in_the_cell's_pressure_on_insertion_GPa": 2.9, "estimated_change_at_a_relaxed_volume_eV": {"solution_energy": -0.16, "barrier": -0.15}, "at_the_top": {"neighbours": {"C": {"count": 5, "shortest_Å": 2.3, "mean_Å": 2.47}, "Ta": {"count": 11, "shortest_Å": 2.85, "mean_Å": 3.32}}, "charge_e": 1.52, "volume_Å³": 13.8, "moment_μB": 0.0}, "moving_most_across_the_top": "the guest", "at_the_end": {"neighbours": {"C": {"count": 6, "shortest_Å": 2.29, "mean_Å": 2.38}, "Ta": {"count": 9, "shortest_Å": 2.76, "mean_Å": 3.24}}, "charge_e": 1.48, "volume_Å³": 12.7, "moment_μB": 0.0}, "jump_Å": 2.02, "neighbours_left_behind": 6, "other_atoms_that_moved_over_1_Å": ["C 1.7", "C 1.6"], "band": [[0.0, 0.0], [0.1, 0.05], [0.1, 0.34], [0.2, 0.62], [0.1, 0.52], [0.1, 0.58], [0.2, 1.0], [0.5, 1.16], [1.1], [1.6, 0.97], [2.0, 0.64]], "other_bands'_tops_eV": ["1.33", "1.45 (unfinished)"], "moved_with_spin": false, "rise_in_the_cell's_pressure_from_start_to_top_GPa": 1.17}}], "run_times": ["a search for paths on the learned potential PET-MAD-S 1.6 (113 atoms): 4,218 s on 16 vCPUs (Intel Xeon).", "r²SCAN relaxations and elastic bands in our DFT code, for a guest in a void, 15 runs (113 atoms): 32 to 167 s each on one H100.", "searches for saddles and their ends with a learned potential, and not DFT, 9 runs (113 atoms): 8 to 107 s each on one shared H100.", "searches for lower electronic states, and single points in r²SCAN, PBEsol and RPBE, in our DFT code, 8 runs (112 to 113 atoms): 33 to 116 s each on one H100.", "a search for paths on the learned potential PET-MAD-S 1.6, 4 runs (113 atoms): 1,242 to 2,649 s each on 4 vCPUs (AMD EPYC, Intel Xeon).", "r²SCAN relaxation of an element's crystal in our DFT code (2 atoms): 22 s on 8 vCPUs (AMD EPYC).", "PBEsol relaxation of an element's crystal in our DFT code (2 atoms): 14 s on 8 vCPUs (AMD EPYC).", "RPBE relaxation of an element's crystal in our DFT code (2 atoms): 13 s on 8 vCPUs (AMD EPYC).", "searches for lower electronic states, and single points in r²SCAN, PBEsol and RPBE, in our DFT code, 2 runs (112 atoms): 33 to 38 s each on one H200."]}